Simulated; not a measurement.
{"formula": "AgBi2CuO2S2", "space_group": "P-4m2", "property": "second-order optical susceptibility", "method": {"name": "r²SCAN perturbation theory to third order, for the electrons at low frequency with the ions held", "program": "The DFT code, with our own scripts for the figures over directions", "known_error": "In our tests on CdTe, ZnGeP₂, GaAs and ZnO, whose gaps in r²SCAN are under 1.5 eV, the largest entries were 1.2, 1.2, 1.35 and 3.2 times those measured with infrared light (ZnO's by Zu et al., arXiv:2304.14532), and a smaller entry was far rougher."}, "notes": ["The response has local fields but no excitons, and keeps r²SCAN's own gap, which is about 0.9 eV on its k-mesh, though a mesh can miss the band edges.", "d is half of χ⁽²⁾, in Voigt's notation with x, y and z along a, b and c. Symmetry, and Kleinman's at low frequency, gives the entries that aren't listed, and all change sign in the inverted crystal.", "A powder's d is Kurtz and Perry's root mean square over orientations, which ignores phase matching. The largest d is a size, without its sign.", "Copper's filled 3d levels lie too high in r²SCAN, which often makes the gap far too narrow, so the electrons' response may be several times too large.", "If spin–orbit coupling, which this response leaves out, makes the real gap narrower than r²SCAN's is without it, the electrons' response is probably larger, and if it closes or inverts the gap these values don't hold.", "The tests that give the known error had no compound of Bi.", "The remaining notes are on the crystal's structure and ground state.", "r²SCAN binds monovalent Cu in oxides too weakly against divalent Cu and the metal, by about 0.1 eV for each Cu atom in our test against measurement. So it makes Cu₂O unstable against CuO and Cu, though the real one is stable.", "The ground state's two gaps alone don't show whether spin–orbit coupling has inverted the bands.", "r²SCAN puts Cu's and Ag's filled d levels too high, so such a compound's gap is typically 0.6 to 1.1 eV too narrow, and can close.", "With spin–orbit coupling a gap in r²SCAN is usually too narrow, unless the bands are inverted, so it needn't be nearer the real one than the gap without."], "caution": "Some of these results are doubtful; see the notes after them.", "structure": {"cell": {"a": 3.895, "c": 8.968}, "sites": [["Ag", "1a", 0, 0, 0], ["Bi", "2g", 0, 0.5, 0.3595], ["Cu", "1b", 0.5, 0.5, 0], ["O", "1c", 0.5, 0.5, 0.5], ["O", "1d", 0, 0, 0.5], ["S", "2g", 0, 0.5, 0.8153]], "relaxed_in": "r²SCAN", "starting_structure": "a calculated one from the Open Quantum Materials Database"}, "values": {"powder_d_pm_per_V": 7.88, "largest_d_with_pump_and_harmonic_polarised_alike_pm_per_V": 10.8, "light_polarised_for_that_d": "at θ = 55° from z and φ = 0° from x", "d_pm_per_V": {"d31": 9.33}, "refractive_indices_for_light_polarised": {"across c": 3.233, "along c": 3.068}, "miller_ratio_pm_per_V": 0.01}, "ground_state": {"method": "r²SCAN", "program": "dft", "energy_above_hull_meV_per_atom": 38, "magnetic_order": "none"}, "notes_on_the_results": {"notes": ["Miller's ratio is the powder's d over the cube of the mean linear susceptibility. The run bounds its own numerical error at 0.01 pm/V in an entry of d.", "A vibration at Γ is imaginary, at 96i cm⁻¹, so in r²SCAN the crystal would distort, unless zero-point motion or heat holds it. The values are for the structure as it stands."]}, "run_times": {"this_property": ["r²SCAN DFPT Raman tensors and χ⁽²⁾ with their ground state (8 atoms, 108 k-points, 605-point k-mesh for the density and further k-points of its own for the field's response): 2.8 min on 16 vCPUs (AMD EPYC)."]}}